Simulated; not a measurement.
{"property": "adsorption energy", "adsorbate": "Hf(NEtMe)4", "adsorbate_name": "tetrakis(ethylmethylamido)hafnium", "adsorbate_formula": "C12H32HfN4", "surface": "bare cubic TaN(100), distorted", "series": ["Adsorption of compounds of Hf on bare cubic TaN(100), distorted, changing the ligands", "Adsorption of Hf(NEtMe)4 on the bare (100) faces of cubic nitrides and carbides, changing the compound"], "definition": "The energy of the slab with one adsorbate, less those of the relaxed clean slab and the free adsorbate, so that a negative one means binding. It has no zero-point, thermal or spin–orbit term.", "method": "Plane-wave PAW DFT, with a dipole correction and Gaussian smearing of 0.2 eV, extrapolated to none. r²SCAN+rVV10 relaxed the slabs at a cutoff of 570 eV with a Γ-centred 3×3 mesh. rev-vdW-DF2 and vdW-DF2 each relaxed the lowest structure and its references again, with no search of its own (so a looser form may be lower in it) and with the slab scaled to its own lattice, at 510 eV (570 for vdW-DF2). The free adsorbate is in a box, at Γ with 0.01 eV of smearing, relaxed from a conformer that the learned potential OrbMol chose. The DFT code's cutoffs are the middle of a smooth edge, and its single points have its search for lower electronic states. The slab's runs have no spin.", "slab": "The slab was cut from the bulk crystal, with 3 atomic layers. The lowest is held at the bulk's places. The best arrangements from annealing with the learned potential PET-MAD-S were at most 0.01 eV lower in DFT. Its cell has 48 Ta and 48 N, and one adsorbate on one side, which is 0.65 per nm².", "search": "The learned potential PET-MAD with D3 and another learned potential proposed poses from 240 starts and 48 further moves. DFT took a few steps in 9 trials, and went on to relax 2. The search was for the whole molecule, and didn't look for its reactions, whose products may lie much lower. Starts were put in contact, so a barrier may lie between the gas and a structure here.", "known_errors": "Against 5 measured energies of small molecules on RuO₂, IrO₂ and TiN, r²SCAN+rVV10 failed our check. It missed them by 0.47 eV on average (41% of their mean), mostly binding too strongly. The other methods' errors in the energies were 31% in rev-vdW-DF2, 17% in vdW-DF2 and 36% in RPBE. None of those adsorbates had Hf. Against the RPA on its own structures, on Cu, Ru, Mo and TiN, r²SCAN+rVV10 bound molecules more strongly by 0.42 eV on average (44%, in 38 cases), and atoms and radicals by 0.45 eV (12%, in 17). rev-vdW-DF2 did so by 21% and 13%. In 70 random cases, two searches that were at least as thorough as this one differed by over 0.05 eV in five (by up to 1.2 eV, or about 50%), and in a sixth only one of them found a minimum with the molecule whole. So a lower structure is missed in a few per cent or more. In 25 cases, 1.3 to 2 times the area moved the energy by 0.02 eV on average (1%), and 0.19 at most. On ten metallic faces two more held layers moved CO's and O's energies by 0.06 eV on average (2%), and by 0.13 at most. ", "notes": ["Real cubic TaN has vacancies. This perfect, thin slab distorts, which lifts one top N in four and lowers the energy by about 0.17 eV for each top Ta. That pattern is this cell's, not a measured one, and an adsorbate can change it.", "The energies here count from a higher, metastable form."], "adsorption_energy_eV": {"r²SCAN+rVV10": -3.95, "rev-vdW-DF2": -3.22, "vdW-DF2": -2.39}, "agreement": "The 3 functionals agree on the sign. They span 1.56 eV, or 39% of r²SCAN+rVV10's value.", "log10_of_the_desorption_rate_per_s": {"about": "Only an estimate, which takes the binding energy for the barrier. Its prefactor of 1e16 per second is assumed, and could be off by two or three powers of ten. Each 0.1 eV of error in the energy is about another, and r²SCAN+rVV10 mostly binds too strongly, so the true rate is probably higher, and may lie outside the range. A reaction may come first.", "150 °C": {"r²SCAN+rVV10": -31, "range_over_the_functionals": [-31, -12]}, "300 °C": {"r²SCAN+rVV10": -19, "range_over_the_functionals": [-19, -5]}}, "in_r²SCAN+rVV10": {"geometry": {"about": "A bond here is a distance within 0.4 Å of the sum of two covalent radii, or 0.3 Å with H.", "binding": "Its Hf is bonded to 1 N of the surface; 3 of its N are each bonded to 1 Ta of the surface.", "bonds_to_the_surface": {"adsorbate Hf (which had bonds to 4 N) to surface N (which had bonds to 5 Ta)": {"ang": [2.08], "bond_index_ICOBI": [0.75]}, "adsorbate N (which had bonds to 2 C and 1 Hf) to surface Ta (which had 5 N among its neighbours)": {"ang": [2.32, 2.37, 2.37], "bond_index_ICOBI": [0.46, 0.4, 0.42]}}, "height_of_its_lowest_N_over_the_outermost_N_ang": 1.67, "its_most_changed_bonds_free_and_adsorbed_ang": {"Hf–N": [[2.032, 2.28], [2.038, 2.259], [2.047, 2.129], [2.05, 2.085]], "C–N": [[1.448, 1.486], [1.451, 1.485], [1.45, 1.482], [1.45, 1.472]], "C–H": [[1.103, 1.087], [1.092, 1.103], [1.103, 1.093], [1.104, 1.112]]}, "largest_move_in_the_slab_but_for_H_ang": {"N": 0.27}, "shortest_distance_to_its_periodic_images_ang": 3.44}, "parts_of_the_energy_eV": {"straining_the_slab": 0.79, "straining_the_adsorbate": 2.61, "between_its_periodic_images_without_the_slab": -0.03, "joining_the_two_in_those_shapes": -7.32}, "rVV10's_term_within_the_whole_eV": -1.56, "bader_charges_e": {"net_on_the_adsorbate's_atoms": -0.23, "at_its_closest_bonds_before_and_after": {"adsorbate Hf (which had bonds to 4 N)": [2.41, 2.37], "surface N (which had bonds to 5 Ta)": [-1.67, -1.72], "adsorbate N (which had bonds to 2 C and 1 Hf)": [-1.27, -1.24], "surface Ta (which had 5 N among its neighbours)": [1.82, 1.94]}}, "dipole_of_the_free_adsorbate_debye": 0.35, "work_function_clean_and_covered_eV": [3.35, 2.32], "d_band_centre_of_the_clean_site_from_the_fermi_level_eV": {"Ta": 0.56}, "other_relaxed_structures": [{"binding": "Its Hf is bonded to 1 N of the surface; 3 of its N are each bonded to 1 Ta of the surface; 1 of its H is bonded to 1 Ta of the surface.", "closest_bonds": ["adsorbate Hf (which had bonds to 4 N) to surface N (which had bonds to 5 Ta), 2.22 Å", "adsorbate N (which had bonds to 2 C and 1 Hf) to surface Ta (which had 5 N among its neighbours), 2.27 Å"], "energy_from_the_same_zero_eV": -3.27}], "structure": {"about": "In Å, from the slab's nearest atom, with z along the outward normal.", "cell_ang": [[12.409, 0.0, 0.0], [0.0, 12.409, 0.0], [0.0, 0.0, 29.0]], "adsorbate": ["Hf -0.53 -0.51 1.94", "C -1.42 3.92 2.21", "C -0.82 2.51 2.28", "N -1.63 1.45 1.64", "C -3.01 1.56 2.14", "H -2.03 4.04 1.30", "H -2.13 4.11 3.03", "H -0.65 4.68 2.23", "H -0.67 2.26 3.34", "H 0.16 2.52 1.81", "H -3.61 0.71 1.83", "H -3.04 1.62 3.24", "H -3.50 2.46 1.75", "C 3.36 -2.82 2.68", "C 1.89 -2.60 2.36", "N 1.56 -1.36 1.62", "C 2.42 -0.24 2.06", "H 3.75 -2.11 3.41", "H 3.98 -2.77 1.78", "H 3.49 -3.83 3.10", "H 1.55 -3.45 1.75", "H 1.31 -2.64 3.30", "H 2.46 -0.15 3.15", "H 2.03 0.71 1.68", "H 3.44 -0.32 1.68", "C 1.23 1.00 5.45", "C 0.82 -0.40 5.03", "N -0.21 -0.43 4.00", "C -1.52 -0.25 4.60", "H 0.38 1.58 5.82", "H 1.66 1.55 4.60", "H 1.98 0.97 6.25", "H 1.69 -0.95 4.69", "H 0.45 -0.95 5.91", "H -2.32 -0.31 3.84", "H -1.65 0.73 5.09", "H -1.75 -1.03 5.34", "C -1.61 -3.67 3.49", "C -1.47 -3.38 2.00", "N -1.94 -2.05 1.54", "C -3.36 -1.93 1.91", "H -2.65 -3.70 3.81", "H -1.07 -2.93 4.08", "H -1.18 -4.66 3.69", "H -2.05 -4.15 1.45", "H -0.43 -3.51 1.70", "H -3.89 -2.85 1.65", "H -3.81 -1.09 1.38", "H -3.50 -1.77 2.98"], "nearest_atoms_of_the_slab": ["N 0.00 0.00 0.00", "Ta -1.50 4.60 -0.88", "Ta 1.37 -1.57 -0.68", "N 0.00 -3.30 -0.61", "Ta -1.55 -1.67 -0.76", "Ta -1.54 1.35 -0.73", "N -3.25 -0.14 -0.76", "N -0.03 2.97 -0.59", "Ta -1.50 -4.90 -0.90", "N 3.04 -0.13 -0.81", "N -3.17 2.97 -0.77", "N -3.17 -3.27 -0.82", "Ta -4.88 -1.77 -0.90", "Ta 1.38 1.31 -0.90", "N 3.03 -3.25 -0.77", "N -0.07 6.06 -0.15", "Ta 4.70 -1.82 -0.88", "N 6.14 -3.25 -0.17", "Ta 1.36 -4.95 -0.88", "Ta -4.88 1.49 -0.89", "N -3.22 6.06 -0.75", "Ta -4.87 -4.72 -0.89", "N -6.33 -0.14 -0.57", "Ta 4.70 -4.69 -0.88", "Ta 4.69 1.53 -0.88", "N -6.27 2.97 -0.18", "N 3.02 2.95 -0.76", "Ta -4.87 4.43 -0.88"]}}, "as_the_other_functionals_relaxed_it": {"rev-vdW-DF2": {"lattice_longer_by_percent": 0.4, "bond_from_its_Hf_to_N_ang": 2.11}, "vdW-DF2": {"lattice_longer_by_percent": 2.9, "bond_from_its_Hf_to_N_ang": 2.12, "note": "Relaxed again without the adsorbate, its slab ended 0.05 eV below its first form in this functional, and its energies count from that lower one."}}, "orbital_levels_from_the_vacuum_eV": {"about": "An empty level within 1.2 eV of the vacuum is left out.", "r²SCAN+rVV10": {"free_adsorbate": {"highest_filled": -4.68}}}, "runs_below": "They are those on the slab with its adsorbate, and any that ran out of memory. The references' had like inputs, and are left out with their warnings. The first steps were stopped after six on purpose, which the DFT code can call a failure.", "run_times": ["run in the DFT code that needed more memory, 4 runs: 147 to 237 s each on 8 vCPUs (AMD EPYC).", "relaxations with a learned potential, and not DFT (145 atoms): 71 s on one shared H100.", "search for poses with the learned potential PET-MAD-S 1.6.0 and D3 (145 atoms): 2,809 s on 16 vCPUs (AMD EPYC).", "r²SCAN+rVV10 first steps from several poses in the DFT code, 3 runs (145 atoms): 843 to 2,994 s each on 16 vCPUs (AMD EPYC).", "r²SCAN+rVV10 relaxation, 2 runs (145 atoms): 1,415 to 2,960 s each on 16 vCPUs (AMD EPYC).", "run in the DFT code that needed more memory, 2 runs: 624 to 877 s each on 16 vCPUs (AMD EPYC).", "r²SCAN+rVV10 single point (145 atoms): 755 s on 32 vCPUs (AMD EPYC).", "r²SCAN+rVV10 single point (145 atoms): 926 s on 16 vCPUs (AMD EPYC).", "rev-vdW-DF2 relaxation (145 atoms): 993 s on 16 vCPUs (AMD EPYC).", "rev-vdW-DF2 single point (145 atoms): 202 s on 16 vCPUs (AMD EPYC).", "vdW-DF2 relaxation (145 atoms): 2,530 s on 16 vCPUs (AMD EPYC).", "vdW-DF2 single point (145 atoms): 221 s on 16 vCPUs (AMD EPYC)."]}